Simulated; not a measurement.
{"formula": "Y2Au2Al3", "space_group": "C2/m", "property": "Mössbauer parameters", "of": {"nucleus": "197Au"}, "method": {"name": "r²SCAN", "program": "dft", "known_error": "Those of linear gold(I) were 11 to 38% too small, and those of square-planar gold(III) up to 1.9 mm/s off, most of all where the measured one is near zero."}, "notes": ["Spin–orbit coupling is left out, which can move the gradients at and beside Au. In our tests it moved some heavy elements' by next to nothing, and Bi's in Bi₂Se₃ by over half.", "The line was fitted to shifts from −1.47 to +2.45 mm/s, so one outside that range may be further off."], "values": {"sites": {"Au": {"isomer_shift_mm_per_s": null, "quadrupole_splitting_mm_per_s": 2.14, "Vzz_1e21_V_per_m2": 19.4, "asymmetry": 0.48, "Vzz_axis": "at 21° to its shortest bond (to Al)"}}}, "structure": {"cell": {"a": 10.528, "b": 4.316, "c": 6.824, "beta": 114.91}, "sites": [["Y", "4i", 0.3524, 0, 0.219], ["Au", "4i", 0.3512, 0, 0.7615], ["Al", "2a", 0, 0, 0], ["Al", "4i", 0.1055, 0, 0.4312]], "relaxed_in": "r²SCAN", "starting_structure": "a calculated one from the Alexandria database"}, "ground_state": {"method": "r²SCAN", "program": "dft", "energy_above_hull_meV_per_atom": 45, "magnetic_order": "none"}, "notes_on_the_results": {"notes": ["The parameters are for atoms at rest. Velocities are for the γ ray of 77.3 keV. The splitting has the sign of eQVzz, for the ground level's tabulated quadrupole moment Q of +547 mb (Stone, IAEA, INDC(NDS)-0833, 2021).", "At Au the isomer shift comes out as +5.00 mm/s.", "By Löwdin's projections in the DFT code, Au's d orbitals hold 9.53 electrons, and dxy + dx²−y² − (dxz + dyz)/2 − dz² is +0.01, with z along the axis of Vzz. These counts move charge from anions to cations, so they compare only between sites with like neighbours, and to about 0.03 electron. A positive imbalance makes Vzz more positive, but uneven p orbitals, which aren't counted, often outweigh it.", "The isomer shift is against a source in Pt, from the density at the nucleus by a straight line that is fitted to the measured shifts of 12 sites. It misses those by nearly a fifth of their range, so the shift isn't given as a value."]}, "run_times": {"this_property": ["r²SCAN single point with electric field gradients (7 atoms, 2,800 k-points): 2.6 min on 4 vCPUs (Intel Xeon).", "r²SCAN single point with electric field gradients on a coarser k-mesh as a check (7 atoms, 1,470 k-points): 82 s on 4 vCPUs (Intel Xeon).", "r²SCAN single point (7 atoms, 672 k-points): 8 s on 16 vCPUs (AMD EPYC).", "Together these used 18 vCPU-minutes."]}}